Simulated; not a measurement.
{"formula": "Y7C2Sb3", "space_group": "Cmmm", "property": "magnetic moments under pressure", "method": {"name": "r²SCAN, from cells of slightly less and more volume with the shape and atoms relaxed, at 0 K", "program": "dft", "known_error": "In our tests of r²SCAN on three strongly magnetic metals, the net moment's fall with pressure was within 12% of the measured one in two of them, but three times too small in YFe₂, and in 29 crystals whose d ln m/d ln V was 1 or more, another meta-GGA found no magnetic order in half, and typically differed by a factor of two in the rest."}, "notes": ["The values leave out spin–orbit coupling.", "The remaining notes are on the crystal's structure and ground state.", "r²SCAN can give a metal moments that are too large, or that the real one lacks, and can choose the wrong order."], "caution": "Some of these results are doubtful; see the notes after them.", "structure": {"cell": {"a": 4.872, "b": 24.842, "c": 4.788}, "sites": [["Y", "2a", 0, 0, 0], ["Y", "4i", 0, 0.1995, 0], ["Y", "4i", 0, 0.4013, 0], ["Y", "4j", 0, 0.0975, 0.5], ["C", "4i", 0, 0.0987, 0], ["Sb", "2c", 0.5, 0, 0.5], ["Sb", "4j", 0, 0.3135, 0.5]], "relaxed_in": "r²SCAN", "starting_structure": "a calculated one from the Alexandria database"}, "values": {"log_moment_slope_with_log_volume": 3.14, "hydrostatic_bulk_modulus_GPa": 64.9}, "ground_state": {"method": "r²SCAN", "program": "dft", "energy_above_hull_meV_per_atom": 94, "magnetic_order": "antiferromagnetic", "kind_of_order_is_decided_in_this_method": false}, "notes_on_the_results": {"notes": ["With 2% less and more volume (steps of 0.02 in ln V), and the shape and atoms relaxed, in the same magnetic order, the pressure changes by +1.37 and −1.23 GPa, which is a bulk modulus of 64.9 GPa. Each 1% of volume changes a by 0.16%, b by 0.54% and c by 0.30%.", "The integral of the spin density's size, which is 0.14 μB per atom, changes by −6.91% when squeezed and by +5.66% when stretched, so d ln m/d ln V is 3.14.", "Its elastic constants didn't settle whether the structure is mechanically stable, and these results are for it with its symmetry kept.", "The remaining notes are on the crystal's structure and ground state.", "The magnetic order is undecided, since the lowest states are too close to rank with confidence."]}, "run_times": {"this_property": ["r²SCAN relaxation in a fixed cell, 6 runs (24 atoms, 180 k-points, spin-polarised): from 1.8 min (4 steps) to 6.2 min (5 steps) on 16 vCPUs, summing to 23 min."]}}